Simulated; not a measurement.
{"formula": "SnWO4", "space_group": "Pnna", "property": "band gap", "method": {"name": "HSE06, without phonons or spin–orbit coupling, but for the values that name the coupling", "program": "dft", "known_error": "In our tests on 25 oxides of early transition metals to which it gave 2 to 4 eV, HSE06 missed the measured gap, mostly an edge of absorption, by 0.4 eV on average, and was usually too wide."}, "notes": ["HSE06's band edges were sought on its k-mesh, at points where the ground state's bands lie at or near their edges, and where its own levels pointed to a narrower gap. So a place that symmetry doesn't fix is usually taken from those bands, and is only rough.", "The change that spin–orbit coupling makes to the gap is from HSE06 made self-consistent with it.", "Coordinates of k are in the reciprocal axes of the conventional cell."], "structure": {"cell": {"a": 5.629, "b": 11.713, "c": 5.017}, "sites": [["Sn", "4c", 0.25, 0, 0.2132], ["W", "4d", 0.6616, 0.25, 0.25], ["O", "8e", 0.0965, 0.1049, 0.8988], ["O", "8e", 0.1311, 0.7036, 0.999]], "relaxed_in": "r²SCAN", "starting_structure": "a measured one from the Crystallography Open Database"}, "values": {"band_gap_eV": 2.11, "gap_type": "indirect", "valence_top_at": "near k = (0, 0, 0.24)", "conduction_bottom_at": "Γ", "least_direct_gap_eV": 2.15, "least_direct_gap_at": "near k = (0, 0.33, 0.14)", "band_gap_with_spin_orbit_eV": 2.05, "gap_type_with_spin_orbit": "indirect, but nearly direct", "least_direct_gap_with_spin_orbit_eV": 2.06}, "measured": ["The measured optical gap is 1.74 eV, an indirect gap, at an unstated temperature, by ellipsometry and a Tauc plot, on a film, taken here to be of the form with space group Pnna (Bozheyev et al., ACS Applied Materials & Interfaces, 2024).", "A measured optical gap includes the effect of vibrations, which usually narrow it, by as much as 1 eV in the widest gaps. The exciton's binding lowers it too, and only some calculations include that. It can lie above a calculated one where the gap is indirect or forbidden, or where it is read from a Tauc plot, which depends on the kind of transition that is assumed.", "Measured: band gap 1.7 eV (α, orthorhombic).", "Measured on SnWO4 (β, cubic, P213): band gap 2.6 eV.", "Measured: band gap 1.7 eV (α (orthorhombic), indirect, approximate).", "Measured on SnWO4 (β (cubic), P213): band gap 2.7 eV (direct, approximate).", "Measured on SnWO4 (β, P213): optical gap 2.91 eV (powder, microcubes)."], "ground_state": {"method": "r²SCAN", "program": "dft", "energy_above_hull_meV_per_atom": 2, "band_gap_eV": 1.54, "band_gap_with_spin_orbit_eV": 1.47, "magnetic_order": "none"}, "notes_on_the_results": {"notes": ["At their nearest, the two edges' k-points lie 0.30 Å⁻¹ apart."]}, "run_times": {"this_property": ["HSE06 single point with band energies, 2 runs (24 atoms): 51 s (18 k-points, bands at 2 k-points) and 89 s (24 k-points, bands at 3 k-points) on 16 vCPUs (AMD EPYC).", "HSE06+SOC single point with band energies (24 atoms, 18 k-points, bands at 2 k-points): 3.9 min on 32 vCPUs (AMD EPYC).", "Together these used 2.7 vCPU-hours."]}}